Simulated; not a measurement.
{"formula": "Cs3Tl(SO4)2", "space_group": "P-3m1", "property": "electric field gradients and quadrupole couplings", "method": {"name": "r²SCAN", "program": "dft", "known_error": "In our tests on 74 crystals, 83 quadrupole couplings of various elements lay typically 10% from the measured ones, and within 25% four times in five, though small ones can be far off."}, "notes": ["The gradients are for atoms at rest. Vzz is the tensor's principal value of largest size. A coupling is the size of eQVzz/h, for the isotope's tabulated quadrupole moment Q (Stone, IAEA, INDC(NDS)-0833, 2021). A site's number counts its element's sites in the structure's order.", "Spin–orbit coupling is left out, which can move the gradients at and beside Tl. In our tests it moved some heavy elements' by next to nothing, and Bi's in Bi₂Se₃ by over half.", "We haven't compared a gradient at Tl with measurement, so the known error doesn't cover it.", "The remaining notes are on the crystal's structure and ground state.", "The gap in r²SCAN is typically 20 to 30% too narrow, by our tests.", "With spin–orbit coupling a gap in r²SCAN is usually too narrow, so it needn't be nearer the real one than the gap without."], "structure": {"cell": {"a": 6.299, "c": 8.14}, "sites": [["Cs", "1a", 0, 0, 0], ["Cs", "2d", "1/3", "2/3", 0.316], ["Tl", "1b", 0, 0, 0.5], ["S", "2d", "1/3", "2/3", 0.7714], ["O", "2d", "1/3", "2/3", 0.9516], ["O", "6i", 0.205, 0.795, 0.7075]], "relaxed_in": "r²SCAN", "starting_structure": "a calculated one, made by putting other elements into a structure from the Materials Project or the Crystallography Open Database and relaxing it with the learned potential PET-OMat"}, "values": {"sites": {"Cs1": {"Vzz_1e21_V_per_m2": -0.5, "asymmetry": 0.0, "isotope": "133Cs", "quadrupole_coupling_size_MHz": 0.042, "highest_NQR_line_MHz": 0.009}, "Cs2": {"Vzz_1e21_V_per_m2": 1.6, "asymmetry": 0.0, "isotope": "133Cs", "quadrupole_coupling_size_MHz": 0.133, "highest_NQR_line_MHz": 0.028}, "Tl": {"Vzz_1e21_V_per_m2": 2.04, "asymmetry": 0.0}, "S": {"Vzz_1e21_V_per_m2": -1.3, "asymmetry": 0.0, "isotope": "33S", "quadrupole_coupling_size_MHz": 2.19, "highest_NQR_line_MHz": 1.09}, "O1": {"Vzz_1e21_V_per_m2": 13.0, "asymmetry": 0.0, "Vzz_axis": "along c (towards a neighbouring S)", "isotope": "17O", "quadrupole_coupling_size_MHz": 8.07, "highest_NQR_line_MHz": 2.42}, "O2": {"Vzz_1e21_V_per_m2": 13.7, "asymmetry": 0.0, "Vzz_axis": "towards a neighbouring S", "isotope": "17O", "quadrupole_coupling_size_MHz": 8.48, "highest_NQR_line_MHz": 2.54}}}, "ground_state": {"method": "r²SCAN", "program": "dft", "energy_above_hull_meV_per_atom": 20, "magnetic_order": "none"}, "notes_on_the_results": {"notes": ["By Löwdin's projections, O1's p orbital along the axis of Vzz holds 1.44 electrons, and the two across it 1.77 each on average; O2's p orbital along the axis of Vzz holds 1.43 electrons, and the two across it 1.77 each on average. These counts move charge from anions to cations, so they compare only between sites with like neighbours, and to about 0.03 electron. In our tests such counts followed large changes of a gradient, but not always those of about 10%."]}, "run_times": {"this_property": ["r²SCAN single point with electric field gradients (14 atoms, 144 k-points): 18 s on 4 vCPUs (Intel Xeon).", "r²SCAN single point (14 atoms, 144 k-points): 25 s on 4 vCPUs (Intel Xeon).", "Together these used 2.9 vCPU-minutes."]}}